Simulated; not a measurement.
{"formula": "LiGdPdSn", "space_group": "F-43m", "property": "altermagnetism and spin splitting", "method": {"name": "r²SCAN", "program": "dft", "known_error": "Its classing of a given order agreed with a second analysis for all 137 antiferromagnets in our tests, so it is as sure as the calculated order and structure."}, "notes": ["In the calculated order, spins are opposed in half of the Gd–Gd pairs at 4.78 Å and in all at 6.75 Å. The real crystal's pattern can be another.", "The values leave out spin–orbit coupling.", "The remaining notes are on the crystal's structure and ground state.", "In an intermetallic compound, boride, carbide or silicide of a transition metal, the gap in r²SCAN can be too wide as well as too narrow.", "r²SCAN can choose the wrong magnetic order, or give one to a crystal that really has none."], "structure": {"cell": {"a": 6.755}, "sites": [["Li", "4a", 0, 0, 0], ["Gd", "4c", 0.25, 0.25, 0.25], ["Pd", "4b", 0.5, 0.5, 0.5], ["Sn", "4d", 0.75, 0.75, 0.75]], "relaxed_in": "r²SCAN", "starting_structure": "a calculated one from the Open Quantum Materials Database"}, "values": {"is_altermagnet": false, "largest_spin_moment_within_a_sphere_μB": 7.1}, "ground_state": {"method": "r²SCAN", "program": "dft", "energy_above_hull_meV_per_atom": 0, "magnetic_order": "antiferromagnetic"}, "notes_on_the_results": {"notes": ["It isn't an altermagnet, since a translation takes one spin's atoms to the other's, which makes the two spins' bands the same at every k-point. None of the orders that were searched is one."]}}